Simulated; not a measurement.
{"formula": "Y3AgCd3Ga2", "space_group": "P-62m", "property": "plasma frequency and Fermi velocity", "method": {"name": "r²SCAN", "program": "The DFT code and BoltzTraP2 26.3.1", "known_error": "In our tests on 28 metals, its plasma frequencies missed the measured ones by 13% in the median and were mostly too high, most of all in the magnets Fe and FeSn, at 1.7 and 2.6 times the measured."}, "notes": ["BoltzTraP2 interpolated the bands from 231 irreducible k-points. The sums over the Fermi surface are at 300 K, without spin–orbit coupling. The plasma frequency is Drude's, unscreened. All electrons are taken to have one mean free path λ, which isn't calculated. Correlations that make electrons heavier are left out."], "structure": {"cell": {"a": 7.318, "c": 4.331}, "sites": [["Y", "3f", 0.4197, 0, 0], ["Ag", "1a", 0, 0, 0], ["Cd", "3g", 0.7495, 0, 0.5], ["Ga", "2d", "1/3", "2/3", 0.5]], "relaxed_in": "r²SCAN", "starting_structure": "a calculated one from the Open Quantum Materials Database"}, "values": {"plasma_frequency_eV": 3.41, "rms_fermi_velocity_1e5_m_per_s": 5.24, "resistivity_times_mean_free_path_1e-16_ohm_m2": 23.8, "lowest_plasma_frequency_eV": 2.35, "highest_plasma_frequency_eV": 4.88, "resistivity_times_mean_free_path_along_best_axis_1e-16_ohm_m2": 11.4, "resistivity_times_mean_free_path_along_worst_axis_1e-16_ohm_m2": 52.8}, "ground_state": {"method": "r²SCAN", "program": "dft", "energy_above_hull_meV_per_atom": 0, "magnetic_order": "none"}, "notes_on_the_results": {"notes": ["The plasma frequency is 2.35 eV in the ab plane and 4.88 along c, with a root mean square of 3.41. On their own k-mesh, these sums have 0.36 states per eV and atom at the Fermi level.", "The resistivity times λ is 52.8 × 10⁻¹⁶ Ω m² in the ab plane and 11.4 along c, with a harmonic mean of 23.8."]}, "run_times": {"this_property": ["r²SCAN single point with band energies, 2 runs (9 atoms, 243 k-points): 33 s (bands at 48 k-points) and 2.0 min (bands at 96 k-points) on 4 vCPUs (Intel Xeon).", "r²SCAN single point with band energies, 3 runs (9 atoms, 243 k-points): from 20 s (bands at 231 k-points) to 35 s (bands at 320 k-points) on 16 vCPUs (Intel Xeon), summing to 82 s.", "BoltzTraP2, band interpolation and Boltzmann transport, 3 runs (9 atoms, 7 bands): from 5 s (48 irreducible k-points) to 7 s (96 irreducible k-points) on 4 vCPUs (AMD EPYC), summing to 18 s.", "Together these used 33 vCPU-minutes."]}}